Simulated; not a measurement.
{"formula": "Sc2NbN3", "space_group": "Pnma", "property": "plasma frequency and Fermi velocity", "method": {"name": "r²SCAN", "program": "The DFT code and BoltzTraP2 26.3.1", "known_error": "In our tests on 28 metals, its plasma frequencies missed the measured ones by 13% in the median and were mostly too high, most of all in the magnets Fe and FeSn, at 1.7 and 2.6 times the measured."}, "notes": ["BoltzTraP2 interpolated the bands from 2387 irreducible k-points. The sums over the Fermi surface are at 300 K, without spin–orbit coupling. The plasma frequency is Drude's, unscreened. All electrons are taken to have one mean free path λ, which isn't calculated. Correlations that make electrons heavier are left out."], "structure": {"cell": {"a": 6.283, "b": 4.44, "c": 9.443}, "sites": [["Sc", "4c", 0.1228, 0.25, 0.2483], ["Sc", "4c", 0.1259, 0.25, 0.917], ["Nb", "4c", 0.1245, 0.25, 0.587], ["N", "4c", 0.3703, 0.25, 0.418], ["N", "4c", 0.3741, 0.25, 0.7499], ["N", "4c", 0.3766, 0.25, 0.0836]], "relaxed_in": "r²SCAN", "starting_structure": "a calculated one from the Alexandria database"}, "values": {"plasma_frequency_eV": 5.28, "rms_fermi_velocity_1e5_m_per_s": 6.73, "resistivity_times_mean_free_path_1e-16_ohm_m2": 12.4, "lowest_plasma_frequency_eV": 3.84, "highest_plasma_frequency_eV": 6.32, "resistivity_times_mean_free_path_along_best_axis_1e-16_ohm_m2": 9.24, "resistivity_times_mean_free_path_along_worst_axis_1e-16_ohm_m2": 22.0}, "ground_state": {"method": "r²SCAN", "program": "dft", "energy_above_hull_meV_per_atom": 85, "magnetic_order": "none"}, "notes_on_the_results": {"notes": ["The plasma frequency is 6.32 eV along b, 5.38 along a and 3.84 along c, with a root mean square of 5.28. On their own k-mesh, these sums have 0.26 states per eV and atom at the Fermi level.", "The resistivity times λ is 9.24 × 10⁻¹⁶ Ω m² along b, 11.2 along a and 22.0 along c, with a harmonic mean of 12.4."]}, "run_times": {"this_property": ["r²SCAN single point with band energies, 11 runs (24 atoms, 180 k-points): from 9 s (bands at 64 k-points) to 2.4 min (bands at 913 k-points) on 16 vCPUs, summing to 9.2 min.", "BoltzTraP2, band interpolation and Boltzmann transport, 5 runs (24 atoms, 9 bands): from 6 s (144 irreducible k-points) to 42 s (2,387 irreducible k-points) on 4 vCPUs (AMD EPYC), summing to 72 s.", "Together these used 2.5 vCPU-hours."]}}